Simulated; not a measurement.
{"reaction": "BiH2(tBu) → BiH2 + tBu", "what": "Loss of tBu from (tert-butyl)dihydridobismuth as a radical, in the gas", "ligands": {"tBu": "tert-butyl"}, "about": "Each species is calculated as one uncharged molecule in vacuum, in its lowest form found, whatever its form in a real solid, liquid or vapour. Molecules are chosen to fill series, and some have never been made.", "series": ["Loss of tBu from MH2(tBu) as a radical, in the gas", "Loss of X from BiH2X as a radical, in the gas", "Loss of tBu from Bi(tBu)Z2 as a radical, in the gas"], "method": {"program": "The DFT code, in Gaussian basis sets, with all electrons and scalar relativity (X2C).", "structures": "Shapes, conformers and spins were searched with the learned potential OrbMol-v2. The lowest few of each spin were then relaxed in PBE0-D3(BJ), which also gave the harmonic vibrations. That used x2c-TZVPPall on C and H, and the energies' basis on other atoms.", "energies": "Single points on those structures, each with a search for lower electronic states, in x2c-TZVPPall (quadruple zeta from K on) with added diffuse functions, and with no counterpoise correction. Open shells are unrestricted, and so is a singlet where that lowers it. Each species has the spin that is lowest in ωB97M-V, which is the main method. ωB97M(2) is a double hybrid.", "CCSD(T)": "On restricted Hartree–Fock orbitals, in x2c-TZVPPall, plus MP2's change on going to x2c-QZVPPall with added diffuse functions. Hf to Hg instead have cc-pwCVTZ-PP and cc-pwCVQZ-PP, with core potentials. The valence is correlated, with any shells just under it, and the rest is frozen. It isn't extrapolated to a complete basis.", "thermal_terms": "An ideal gas at 1 bar, of rigid rotors with PBE0-D3(BJ)'s unscaled harmonic vibrations. The entropy of modes under about 100 cm⁻¹ is damped by Grimme's formula. Only one conformer counts, so entropies and free energies of floppy molecules are rough. All the methods share these terms, and the spin–orbit shift.", "charges_and_bond_orders": "Intrinsic charges and spin populations come from the DFT code's own form of intrinsic atomic orbitals, and bond orders are Wiberg–Mayer indices in similar orbitals.", "spin_orbit_coupling": "Its shift is that of self-consistent two-component PBE0, in a triple-zeta basis with spin–orbit core potentials on heavy atoms. A light degenerate radical has its first-order lowering instead, and a free F, Cl or Br atom has its hydride's shift plus that lowering (an atom's from the DFT code's built-in PBE atom)."}, "check_against_measurements": "This reaction counts as unchecked, as the check had too few cases like it. On 36 measured main-group bond enthalpies (nearly all to H, halogens or alkyls, and none of them to Ga or In), ωB97M-V is off by a mean of 10 kJ/mol (3.1%), and passes the marks that were set beforehand.", "check_of_the_search": "Of 139 random reactions that were searched again, with 2.5 times the effort and other random starts, 0 of 263 species and 2 of 32 saddles came out over 4 kJ/mol lower. The largest fall in a barrier was 41 kJ/mol (13%). The reaction enthalpies moved by a mean of 0.1 kJ/mol (0.04%). That leaves out 1 whose repeat hadn't ended.", "products_less_reactants": {"enthalpy_at_298_K_kJ_per_mol": {"ωB97M-V": 169.7, "PBE0-D3(BJ)": 163.0, "r²SCAN-D4": 147.8, "ωB97M(2)": 182.2, "CCSD(T)": 182.7}, "agreement": "The 5 values agree on its sign. They span 35 kJ/mol, or 21% of ωB97M-V's.", "its_parts_kJ_per_mol": {"ωB97M-V electronic energy": 188.7, "spin–orbit shift": -6.7, "PBE0-D3(BJ) zero-point energy": -17.3, "heating to 298 K": 5.0}, "PBE0-D3(BJ)_entropy_at_298_K_J_per_mol_K": 179, "ωB97M-V_Gibbs_energy_at_1_bar_kJ_per_mol": {"298 K": 116, "500 K": 80, "700 K": 46}, "D3(BJ)_dispersion's_part_of_PBE0's_value_kJ_per_mol": 15.4}, "the_broken_bond_in_PBE0-D3(BJ)": {"ligand": "tBu", "distances_Å": {"Bi–C": 2.294}, "bond_order": 0.89, "relaxed_force_constant_N_per_m": 153, "ligand's_intrinsic_charge_e": -0.15, "ligand's_Bader_charge_e": -0.23, "electronic_energy_to_part_the_unrelaxed_fragments_kJ_per_mol": 211, "their_relaxation_afterwards_kJ_per_mol": {"the rest": 0, "the ligand": -29}}, "ceilings_on_the_rate": {"method": "A rough ceiling, as no path was searched: the equilibrium constant, times the rate at which the two products would rejoin if every collision of hard spheres 5 Å across did so, and at most kT/h. A barrier to rejoining, a change of spin or the need to line up makes the real rate lower, perhaps by powers of ten. It's the forward rate alone, in the high-pressure limit, so a small molecule at a reactor's pressure can be far slower, and a surface far faster. The rates aren't checked against measurements, and an error of 10 kJ/mol changes one 8-fold at 300 °C. The methods share their entropies, whose error can be tenfold too, and isn't in the spread.", "200 °C": {"log10_of_the_rate_per_s": {"ωB97M-V": 0.3, "PBE0-D3(BJ)": 1.1, "r²SCAN-D4": 2.8, "ωB97M(2)": -1.0, "CCSD(T)": -1.1}, "spread_across_methods_in_powers_of_ten": 3.9, "in_ωB97M-V": {"set_by": "the products' parting", "ΔH_kJ_per_mol": 169, "log10_of_the_prefactor_of_exp(−ΔH/RT)_per_s": 19.0}}, "300 °C": {"log10_of_the_rate_per_s": {"ωB97M-V": 3.5, "PBE0-D3(BJ)": 4.2, "r²SCAN-D4": 5.5, "ωB97M(2)": 2.4, "CCSD(T)": 2.4}, "spread_across_methods_in_powers_of_ten": 3.2, "in_ωB97M-V": {"set_by": "the products' parting", "ΔH_kJ_per_mol": 168, "log10_of_the_prefactor_of_exp(−ΔH/RT)_per_s": 18.8}}, "400 °C": {"log10_of_the_rate_per_s": {"ωB97M-V": 5.8, "PBE0-D3(BJ)": 6.3, "r²SCAN-D4": 7.5, "ωB97M(2)": 4.8, "CCSD(T)": 4.8}, "spread_across_methods_in_powers_of_ten": 2.7, "in_ωB97M-V": {"set_by": "the products' parting", "ΔH_kJ_per_mol": 166, "log10_of_the_prefactor_of_exp(−ΔH/RT)_per_s": 18.7}}}, "species": [{"species": "BiH2(tBu)", "name": "(tert-butyl)dihydridobismuth", "formula": "C4H11Bi", "spin": "singlet", "starts_relaxed": {"by the learned potential": 24, "by DFT, until clearly higher": 1}, "in_PBE0-D3(BJ)": {"bonds_to_the_centre": [{"ligand": "H", "count": 2, "distances_Å": {"Bi–H": 1.791}, "bond_order": 0.97, "relaxed_force_constant_N_per_m": 193, "ligand's_intrinsic_charge_e": -0.12}, {"ligand": "tBu", "count": 1, "distances_Å": {"Bi–C": 2.294}, "bond_order": 0.89, "relaxed_force_constant_N_per_m": 153, "ligand's_intrinsic_charge_e": -0.15}], "angles_degrees": {"C–Bi–H": [93], "H–Bi–H": [91]}, "centre's_charge_e": {"intrinsic": 0.38, "Bader": 0.83}, "dipole_moment_D": 1.06, "highest_filled_level_eV": -6.62, "orbital_gap_eV": 6.07, "zero_point_energy_kJ_per_mol": 349.8, "entropy_at_298_K_J_per_mol_K": 376, "strongest_harmonic_infrared_bands_[cm⁻¹,km/mol]": [[561, 46], [1180, 49], [1810, 460], [3002, 69], [3010, 110]], "atoms_Å": "Bi 0.000 0.000 0.000; H -0.976 1.132 0.986; H 1.510 0.719 0.638; C 0.248 -1.026 2.986; C -0.041 -1.622 1.622; C 1.015 -2.650 1.251; C -1.426 -2.245 1.590; H -0.492 -0.274 3.265; H 1.233 -0.559 3.024; H 0.223 -1.817 3.748; H 0.835 -3.090 0.267; H 1.008 -3.470 1.980; H 2.019 -2.221 1.253; H -1.487 -3.056 2.327; H -1.664 -2.676 0.614; H -2.205 -1.520 1.841"}}, {"species": "BiH2", "name": "bismuth dihydride", "formula": "H2Bi", "spin": "doublet", "⟨S²⟩_in_ωB97M-V": 0.753, "starts_relaxed": {"by the learned potential": 8, "by DFT, until clearly higher": 3}, "in_PBE0-D3(BJ)": {"bonds_to_the_centre": [{"ligand": "H", "count": 2, "distances_Å": {"Bi–H": 1.788}, "bond_order": 0.99, "relaxed_force_constant_N_per_m": 197, "ligand's_intrinsic_charge_e": -0.09}], "angles_degrees": {"H–Bi–H": [90]}, "centre's_charge_e": {"intrinsic": 0.19, "Bader": 0.57}, "centre's_intrinsic_spin_population": 1.06, "dipole_moment_D": 0.89, "highest_filled_level_eV": -6.08, "orbital_gap_eV": 3.09, "zero_point_energy_kJ_per_mol": 26.5, "entropy_at_298_K_J_per_mol_K": 243, "strongest_harmonic_infrared_bands_[cm⁻¹,km/mol]": [[773, 23], [1827, 461]], "atoms_Å": "Bi 0.000 0.000 0.000; H -1.733 -0.134 -0.418; H 0.311 -1.560 -0.816"}}, {"species": "tBu", "name": "tert-butyl radical", "formula": "C4H9", "smiles": "C[C](C)C", "spin": "doublet", "⟨S²⟩_in_ωB97M-V": 0.754}], "run_times": ["search over shapes, conformers and spins, with the learned potential OrbMol-v2, 3 runs (3 to 16 atoms): 9 to 45 s each on 4 vCPUs (AMD EPYC).", "PBE0-D3(BJ) relaxations and vibrations, in the DFT code (16 atoms): 117 s on 8 vCPUs (AMD EPYC).", "single points in four functionals, with PBE0's charges and bond orders, in the DFT code (16 atoms): 97 s on 8 vCPUs (AMD EPYC).", "PBE0-D3(BJ) relaxations and vibrations, in the DFT code, 2 runs (3 to 13 atoms): 42 to 92 s each on 4 vCPUs (AMD EPYC).", "single points in four functionals, with PBE0's charges and bond orders, in the DFT code, 2 runs (3 to 13 atoms): 35 to 39 s each on 4 vCPUs (AMD EPYC).", "PBE0 single points without and with spin–orbit coupling, in the DFT code, 3 runs (3 to 16 atoms): 5 to 26 s each on 4 vCPUs (AMD EPYC).", "CCSD(T) in a triple-zeta basis, and MP2 in a quadruple-zeta one, in the DFT code (16 atoms): 125 s on 16 vCPUs (AMD EPYC).", "CCSD(T) in a triple-zeta basis, and MP2 in a quadruple-zeta one, in the DFT code (3 atoms): 8 s on 4 vCPUs (AMD EPYC).", "CCSD(T) in a triple-zeta basis, and MP2 in a quadruple-zeta one, in the DFT code (13 atoms): 83 s on 8 vCPUs (AMD EPYC).", "PBE0-D3(BJ) single points of the two unrelaxed fragments, in the DFT code (3 atoms): 7 s on 4 vCPUs (AMD EPYC)."]}